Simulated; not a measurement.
{"formula": "TiB2", "space_group": "P6/mmm", "property": "relaxed structure and ground state", "method": {"name": "vdW-DF-cx", "program": "VASP 6.6.1", "in_general": "The crystal is relaxed with density functional theory in VASP, a plane-wave PAW code, using vdW-DF-cx, a nonlocal van der Waals functional, with spin. DFT starts from a learned potential's guess (PET-MAD or PET-OMat) where that lies near the starting structure, and from the starting structure too where the guess goes far. A few collinear magnetic orders are tried wherever a moment survives, and the relaxation keeps the starting symmetry unless such an order lowers it. All this is at 0 K, for perfectly ordered crystals, without zero-point energy, spin–orbit coupling or a Hubbard U. VASP gives the energies, forces and stresses, and our own optimiser moves the atoms and the cell, with the stress corrected for the finite cutoff."}, "structure": {"cell": {"a": 3.027, "c": 3.202}, "sites": [["Ti", "1a", 0, 0, 0], ["B", "2d", "1/3", "2/3", 0.5]], "relaxed_in": "vdW-DF-cx", "starting_structure": "a measured one from the Crystallography Open Database", "before_relaxation": {"space_group": "P6/mmm", "cell": {"a": 3.029, "c": 3.228}, "sites": [["Ti", "1a", 0, 0, 0], ["B", "2d", "1/3", "2/3", 0.5]]}}, "values": {"volume_Å3_per_atom": 8.47, "density_g_per_cm3": 4.54, "formation_energy_eV_per_atom": -1.12, "band_gap_eV": 0.0, "magnetic_order": "none"}, "measured": ["Measured at an unlisted temperature: a = 3.029 Å and c = 3.228 Å (Möhr et al., Zeitschrift für anorganische und allgemeine Chemie, 1996; COD 2002799). The relaxed volume is 0.9% smaller."], "notes_on_the_results": {"notes": ["Relaxed TiB₂: space group P6/mmm, 3 atoms in the primitive cell, 8.47 Å³ per atom, 4.54 g/cm³", "Neighbours: Ti has 12 B at 2.37 Å and 8 Ti (6 at 3.03 and 2 at 3.20 Å). B has 3 B at 1.75 Å and 6 Ti at 2.37 Å.", "Formation energy: −1.120 eV per atom, from ω-Ti (space group P6/mmm; vdW-DF-cx puts this form 14 meV per atom lower than hcp Ti) and α-rhombohedral B (space group R-3m).", "Magnetism: no moments. No lower state came from starting with parallel spins.", "Band gap (vdW-DF-cx): none, so it is a metal. Its electrons could fill whole bands, but these overlap the next by at least 0.75 eV. The density of states at the Fermi level, averaged over about 0.1 eV, is 0.13 per eV per atom."]}, "run_times": {"this_calculation": ["VASP, vdW-DF-cx single point, 3 runs (3 atoms, light settings): from 16 s (1,210 k-points) to 39 s (1,210 k-points, spin-polarised) on 16 vCPUs, summing to 74 s.", "The learned potential PET-OMat, finite-difference Hessian to precondition DFT's relaxation, 2 runs (3 atoms): 8 to 12 s each on 4 vCPUs.", "VASP, vdW-DF-cx relaxation, 2 runs (3 atoms, 3 steps): 38 s (900 k-points) and 77 s (5,100 k-points) on 16 vCPUs (AMD EPYC).", "VASP, vdW-DF-cx single point with band energies (3 atoms, 2,028 k-points, bands at 317 k-points): 28 s on 16 vCPUs (Intel Xeon).", "Together these used 59 vCPU-minutes."]}}